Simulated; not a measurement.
{"formula": "SrHfZrIr2", "space_group": "I-4m2", "property": "relaxed structure and formation energy", "method": {"name": "r²SCAN", "program": "dft", "known_error": "On alloys and other crystals with few anions or none in our tests, it missed measured formation enthalpies by 0.05 eV per atom and volumes by 1.5% on average. Its competing phases and elements may have used any of our builds. Put on one zero, their energies agreed within 0.13 meV per atom in nine of ten, but about one magnetic run in fifty ended in another state."}, "notes": ["A learned potential took the relaxation's first steps, and DFT finished it. No distortion of lower symmetry was looked for, except any that an order of spins or orbitals brings, so the crystal may be unstable against one.", "The values with spin–orbit coupling rest on a further run, with no atom moved. All the others leave it out.", "The hull is built from a list of measured and predicted phases of these elements, in the same method. Most of those were relaxed by a learned potential and then loosely by DFT, which in a few left the potential's cell as it was.", "In our tests the cohesive energies of 22 transition metals missed by 0.4 eV per atom on average, and a compound carries its elements' errors in proportion.", "The states at the Fermi level are averaged over about 0.1 eV.", "Our list of phases has no other structure of this formula, so none was compared."], "structure": {"cell": {"a": 4.52, "c": 11.202}, "sites": [["Sr", "2a", 0, 0, 0], ["Hf", "2c", 0, 0.5, 0.25], ["Zr", "2d", 0, 0.5, 0.75], ["Ir", "4e", 0, 0, 0.3815]], "relaxed_in": "r²SCAN", "before_relaxation": {"source": "a calculated one from the Alexandria database", "space_group": "I-4m2", "cell": {"a": 4.533, "c": 11.291}, "sites": [["Sr", "2a", 0, 0, 0], ["Hf", "2c", 0, 0.5, 0.25], ["Zr", "2d", 0, 0.5, 0.75], ["Ir", "4e", 0, 0, 0.3814]]}}, "values": {"formation_energy_eV_per_atom": -0.772, "energy_above_hull_meV_per_atom": 57, "cohesive_energy_eV_per_atom": 6.39, "band_gap_eV": 0.0, "states_at_fermi_level_per_eV_per_atom": 0.72, "unenhanced_sommerfeld_coefficient_mJ_per_K2_per_mol_of_atoms": 1.7, "density_g_per_cm3": 10.76, "volume_Å3_per_atom": 22.89, "magnetic_order": "none", "formation_energy_with_spin_orbit_eV_per_atom": -0.772, "band_gap_with_spin_orbit_eV": 0.0, "states_at_fermi_level_with_spin_orbit_per_eV_per_atom": 0.64, "dimensions_of_bonding": 3, "is_polar": false, "nearest_neighbours_Å": {"Ir–Ir": 2.65, "Hf–Ir": 2.7, "Zr–Ir": 2.7, "Sr–Ir": 3.46}, "neighbours": {"Sr": "8 Ir at 3.46 Å, 4 Hf at 3.60 Å and 4 Zr at 3.60 Å", "Hf": "4 Ir at 2.70 Å, 4 Zr at 3.20 Å and 4 Sr at 3.60 Å [distorted cuboctahedron]", "Zr": "4 Ir at 2.70 Å, 4 Hf at 3.20 Å and 4 Sr at 3.60 Å [distorted cuboctahedron]", "Ir": "1 Ir at 2.65 Å, 2 Hf at 2.70 Å, 2 Zr at 2.70 Å and 4 Sr at 3.46 Å"}, "lowest_mixture_of_other_formulas": [{"formula": "HfZrIr2", "space_group": "Cmcm", "share_of_atoms": 0.8, "formation_energy_eV_per_atom": -1.036, "structure_is_from": "OQMD"}, {"formula": "Sr", "share_of_atoms": 0.2}], "energy_above_that_mixture_meV_per_atom": 57}, "notes_on_the_results": {"notes": ["The formation energy is relative to fcc Sr (ferromagnetic in r²SCAN, unlike the real metal; the moments lower that metal by about 8 meV per Sr atom), hcp Hf, ω-Zr (lower in r²SCAN than its usual form) and fcc Ir.", "No lower state came from starting with parallel or opposed spins."]}, "run_times": {"relaxation_and_ground_state": ["The learned potential PET-MAD, first guess at the structure, which DFT may not use (5 atoms): 13 s on 4 vCPUs (AMD EPYC).", "r²SCAN single point, 8 runs: from 13 s (5 atoms, 288 k-points, light settings) to 58 s (10 atoms, 144 k-points, spin-polarised, light settings) on 4 vCPUs (Intel Xeon), summing to 3.1 min.", "r²SCAN single point (10 atoms, 144 k-points, spin-polarised, light settings): 28 s on 16 vCPUs (Intel Xeon).", "r²SCAN relaxation (5 atoms, 400 k-points, 5 steps): 35 s on 4 vCPUs (Intel Xeon).", "r²SCAN single point with band energies (5 atoms, 400 k-points, bands at 184 k-points): 42 s on 4 vCPUs (Intel Xeon).", "r²SCAN single point with density of states (5 atoms, 243 k-points, 1,944-point k-mesh for the density of states): 48 s on 4 vCPUs (Intel Xeon).", "r²SCAN+SOC single point with density of states (5 atoms, 243 k-points, 1,944-point k-mesh for the density of states): 27 s on 16 vCPUs (Intel Xeon).", "Together these used 36 vCPU-minutes."]}}